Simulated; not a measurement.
{"formula": "SnS", "space_group": "Cmcm", "property": "band gap", "method": {"name": "HSE06, without phonons or spin–orbit coupling, but for the values that name the coupling", "program": "dft"}, "notes": ["HSE06's band edges were sought on its k-mesh, at points where the ground state's bands lie at or near their edges, and where its own levels pointed to a narrower gap. So a place that symmetry doesn't fix is usually taken from those bands, and is only rough.", "The change that spin–orbit coupling makes to the gap is from HSE06 made self-consistent with it.", "Coordinates of k are in the reciprocal axes of the conventional cell.", "The remaining notes are on the crystal's structure and ground state.", "A real form can lie above another if it is made at high pressure or temperature. DFT can also misrank two forms, as r²SCAN puts rutile above anatase, and hcp Co above bcc."], "values": {"band_gap_eV": 0.56, "gap_type": "indirect", "valence_top_at": "near k = (0.42, 1, 0)", "conduction_bottom_at": "zone-boundary point k = (0, 1, 0)", "least_direct_gap_eV": 1.11, "least_direct_gap_at": "near k = (0, 1, 0.32)", "band_gap_with_spin_orbit_eV": 0.55, "least_direct_gap_with_spin_orbit_eV": 1.07}, "measured": ["Measured on SnS (orthorhombic, Pnma): band gap 1.08 eV (single crystal, 300 K, indirect, optical absorption).", "Measured on SnS (Pnma): band gap 1.01 eV (powder, diffuse reflectance spectroscopy).", "Measured on SnS (orthorhombic distorted rocksalt): band gap 1.1 eV.", "Measured on SnS (alpha-SnS, orthorhombic Pnma): smallest direct gap 1.39 eV (single crystal, 27 K, spectroscopic ellipsometry).", "Measured on SnS (α, orthorhombic): smallest direct gap 1.3 eV."], "structure": {"cell": {"a": 4.062, "b": 11.566, "c": 4.063}, "sites": [["Sn", "4c", 0, 0.1251, 0.25], ["S", "4c", 0, 0.3476, 0.25]], "relaxed_in": "r²SCAN+rVV10", "starting_structure": "a measured one from the Crystallography Open Database"}, "ground_state": {"method": "r²SCAN+rVV10", "program": "dft", "energy_above_hull_meV_per_atom": 23, "band_gap_eV": 0.3, "band_gap_with_spin_orbit_eV": 0.28, "magnetic_order": "none"}, "notes_on_the_results": {"notes": ["The remaining notes are on the crystal's structure and ground state.", "The crystal lies 23 meV per atom above another structure of this formula, a measured one (COD 8104281) in space group Pnma."], "on_the_method": {"known_error": "In our tests on 27 semiconductors to which it gave under 1 eV, HSE06 missed the measured gap by 0.2 eV on average."}}, "run_times": {"this_property": ["HSE06 single point with band energies, 2 runs (4 atoms): 14 s (36 k-points, bands at 2 k-points) and 59 s (300 k-points, bands at 5 k-points) on 16 vCPUs (Intel Xeon).", "HSE06+SOC single point with band energies (4 atoms, 36 k-points, bands at 2 k-points): 45 s on 16 vCPUs (Intel Xeon).", "Together these used 31 vCPU-minutes."]}}